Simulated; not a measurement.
{"formula": "V4ZnAl", "space_group": "P4/mmm", "property": "magnetic ground state among collinear orders", "method": {"name": "r²SCAN", "program": "dft", "known_error": "On metals of V to Ni other than oxides and halides in our tests, it told rightly whether a magnet has a net moment or is an antiferromagnet in 82 of 96, made strong magnets' net moments 14% too large on average, and gave moments to 13 of 22 that have no magnetic order. Its competing phases and elements may have used any of our builds. Put on one zero, their energies agreed within 0.13 meV per atom in nine of ten, but about one magnetic run in fifty ended in another state."}, "notes": ["The moments are spins alone, and a site's is that within a sphere whose radius is about 0.4 of its atom's shortest bond.", "A label such as V1 counts that element's sites, in the structure's order.", "Plain r²SCAN's moments in the antiferromagnetic metals that we tested were about right where the measured ones are large, but 1 to 2 μB too high where those are about 2 μB or less. Plain r²SCAN also gives moments, small or large, to many metals that have no magnetic order."], "caution": "Some of these results are doubtful; see the notes after them.", "values": {"magnetic_order": "antiferromagnetic", "kind_of_order_is_decided_in_this_method": true, "net_moment_μB_per_formula_unit": 0.0, "site_moments_μB": {"V1": [1.24, -1.24], "V2": [0.23, -0.23]}, "list_of_orders": [{"order": "spins opposed in all of the V1–V1 pairs at 3.08 Å and none at 3.11 Å (1.1 μB on only half of the V)", "energy_meV_per_magnetic_atom": -16.7}, {"order": "spins opposed in half of the V1–V2 pairs at 2.53 Å, all of the V1–V1 pairs at 3.08 Å, half at 3.11 Å, half of the V2–V2 pairs at 3.11 Å and half of the V1–V2 pairs at 4.87 Å", "energy_meV_per_magnetic_atom": -7.7}, {"order": "spins opposed in half of the V2–V2 pairs at 3.11 Å (0.8 μB on only half of the V)", "energy_meV_per_magnetic_atom": -7.4}, {"order": "parallel spins (0.3 to 0.7 μB on V)", "energy_meV_per_magnetic_atom": 0}]}, "structure": {"cell": {"a": 3.097, "c": 8.744}, "sites": [["V", "2g", 0, 0, 0.3193], ["V", "2h", 0.5, 0.5, 0.1688], ["Zn", "1a", 0, 0, 0], ["Al", "1d", 0.5, 0.5, 0.5]], "relaxed_in": "r²SCAN", "starting_structure": "a calculated one from the Alexandria database"}, "ground_state": {"method": "r²SCAN", "program": "dft", "energy_above_hull_meV_per_atom": 124}, "notes_on_the_results": {"notes": ["By their coarse meshes of k-points, the list's energies can be several meV off.", "Spins are parallel out to 3.10 Å, and opposed in all of the V1–V1 pairs at 3.16 Å and in none at 4.38 Å. That leaves out the V atoms with smaller moments. The spins form (001) layers 3.2 to 5.6 Å apart, two up and two down.", "This is the lowest state found from 28 collinear starts. The list's distances and energies, per magnetic atom, are from rougher runs with fewer k-points, on the structure relaxed from parallel spins. The order that ends lowest has none of V1–V2 at 2.53 Å, all of V1–V1 at 3.08 Å, none at 3.11 Å, none of V2–V2 at 3.11 Å and all of V1–V2 at 4.87 Å opposed. With the two compared states relaxed and with the full k-points, this state lies 30 meV per magnetic atom below parallel spins. The list leaves out further states, from −4.2 up. The atoms that count as magnetic here are half of the V."]}}